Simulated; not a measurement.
{"formula": "BaZrS3", "space_group": "Pnma", "property": "the gap and the moments in a hybrid functional", "method": {"name": "a hybrid functional, starting from the crystal as relaxed in r²SCAN+rVV10", "program": "dft", "settings": {"hybrid": "PBE0"}, "run_in": "PBE0", "as_run": ["The DFT code calculated the crystal as relaxed in r²SCAN+rVV10, with no atom moved, in PBE0, which has 25% exact exchange at every range, with the rest of exchange and correlation from PBE."], "in_general": "Bands and any moments are made self-consistent in the hybrid from the ground state's magnetic order, with atoms held and without spin–orbit coupling. The less a crystal screens, the more exact exchange it needs. In our tests against 125 nonmagnetic solids' measured gaps, HSE06 was mostly nearer where PBE0 gave under 5 eV, which averaged 0.5 too wide. PBE0 was nearer above. Beyond 6.5 eV both fell short. The DFT code gives the levels and the moments, and our own scripts find the band edges among them."}, "notes": ["The DFT code calculated the crystal as relaxed in r²SCAN+rVV10, with no atom moved, in PBE0, which has 25% exact exchange at every range, with the rest of exchange and correlation from PBE."], "structure": {"cell": {"a": 7.098, "b": 9.993, "c": 7.011}, "sites": [["Ba", "4c", 0.0467, 0.25, 0.4902], ["Zr", "4a", 0, 0, 0], ["S", "4c", 0.4951, 0.25, 0.5633], ["S", "8d", 0.2105, 0.533, 0.7105]], "relaxed_in": "r²SCAN+rVV10", "starting_structure": "a calculated one from the Materials Project"}, "values": {"band_gap_by_PBE0_in_eV": 2.46}, "notes_on_the_results": {"notes": ["Band gap (PBE0): 2.46 eV, direct, at Γ. r²SCAN+rVV10's own gap is 1.33 eV, and direct."]}, "run_times": {"this_calculation": ["PBE0 single point with band energies (20 atoms, 32 k-points, bands at 4 k-points): 27 s on 32 vCPUs (AMD EPYC)."]}}